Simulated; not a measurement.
{"formula": "Bi3MnS6", "space_group": "P2_1/m", "property": "effective masses", "method": {"name": "r²SCAN without spin–orbit coupling or phonons, as the bare bands' conductivity masses, averaged over each edge's carriers at 300 K", "program": "The DFT code and BoltzTraP2 26.3.1", "known_error": "We have no test on magnets or on bands as narrow as its holes', whose masses depend strongly on the functional, and whose real carriers often hop as small polarons."}, "notes": ["A carrier's mass is the harmonic mean over directions.", "The distance to the next band is the least at one k-point, among the states within 0.1 eV of the edge.", "Spin–orbit coupling on its heavy atoms can change the masses markedly.", "The moments are held in their order, which a real crystal may have lost at 300 K. Another order, even of nearly the same energy, can halve or double a heavy mass.", "Coordinates of k are in the reciprocal axes of the conventional cell.", "The remaining notes are on the crystal's structure and ground state.", "r²SCAN can choose the wrong magnetic order, or give one to a crystal that really has none."], "caution": "Some of these results are doubtful; see the notes after them.", "structure": {"cell": {"a": 9.739, "b": 3.939, "c": 13.117, "beta": 100.57}, "sites": [["Bi", "2e", 0.1162, 0.25, 0.1189], ["Bi", "2e", 0.3745, 0.25, 0.8719], ["Bi", "2e", 0.654, 0.25, 0.4273], ["Mn", "2e", 0.0228, 0.25, 0.617], ["S", "2e", 0.1266, 0.25, 0.472], ["S", "2e", 0.4388, 0.25, 0.0938], ["S", "2e", 0.488, 0.25, 0.6798], ["S", "2e", 0.8242, 0.25, 0.3012], ["S", "2e", 0.8488, 0.25, 0.0406], ["S", "2e", 0.8823, 0.25, 0.7407]], "relaxed_in": "r²SCAN", "starting_structure": "a calculated one from the Alexandria database"}, "values": {"electron_mass_mₑ": 1.8, "electron_masses_by_direction_mₑ": {"along b": 0.89, "at 5° from c": 3.3, "at 5° from the normal to the bc plane": 5.1}, "electron_density_of_states_mass_mₑ": 2.4, "effective_density_of_conduction_states_at_300_K_per_cm3": 9.4e+19, "conduction_bottom_at": "near k = (0.41, 0, −0.04)", "distance_to_the_next_conduction_band_of_its_spin_eV": 0.78, "hole_mass_mₑ": 4.2, "hole_masses_by_direction_mₑ": {"along b": 2.1, "at 8° from [101]": 5.2, "at 9° from [10−1]": 18}, "hole_density_of_states_mass_mₑ": 7.8, "effective_density_of_valence_states_at_300_K_per_cm3": 5.5e+20, "valence_top_at": "zone-boundary point k = (0.5, 0, −0.5)", "distance_to_the_next_valence_band_of_its_spin_eV": 0.15}, "ground_state": {"method": "r²SCAN", "program": "dft", "energy_above_hull_meV_per_atom": 62, "magnetic_order": "antiferromagnetic"}, "notes_on_the_results": {"notes": ["HSE06 puts the valence top at zone-boundary point k = (0, 0, 0.5), so the holes' masses may differ from these.", "The gap of these bands, 0.63 eV, is well under HSE06's, 1.05, but HSE06 can overstate the gaps of such compounds, so either may be the nearer.", "The remaining notes are on the crystal's structure and ground state.", "Without a U, the gap in r²SCAN of a compound with moments on an open d shell can be several times too narrow."]}, "run_times": {"this_property": ["r²SCAN single point with band energies, 6 runs (20 atoms, 84 k-points, spin-polarised): from 30 s (bands at 1 k-point) to 2.7 min (bands at 320 k-points) on 16 vCPUs (AMD EPYC), summing to 9.8 min.", "BoltzTraP2, band interpolation and Boltzmann transport (20 atoms, 8 bands, 531 irreducible k-points): 5 s on 4 vCPUs (AMD EPYC).", "Together these used 2.6 vCPU-hours."]}}